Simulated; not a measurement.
{"material": "amorphous HfO₂ on InAlAs₂", "family": "amorphous insulators on silicon, germanium and other cubic channels", "design": {"channel": "InAlAs2", "host": "Hf", "guest": null, "share": 0.5, "nitrogen": 0}, "what": "one periodic stack of amorphous HfO₂ and InAlAs₂(001), with two interfaces", "formula": "Al24Hf46In24As40O104", "method": "A stack is periodic, with two abrupt interfaces on InAlAs₂(001), and has no native oxide, interlayer, hydrogen or fixed charge. Both of the channel's faces end in Al and In. The insulator has just enough extra anions to take the electrons of the faces' cut bonds. The channel is an unstrained, ordered cell of eight atoms, and not a random alloy. The insulator was melted and quenched between the faces by the learned potential PET-MAD, with every mass set to 25 u, under restraints that keep the channel whole, its back bonds free of anions, the anions apart and the film unpolarised. Then r²SCAN relaxed it for up to about eight steps at one k-point, with the channel's inner planes held, and lined up the two sides by the potentials at their atoms. The insulator's edges are medians over 6 cells of the glass alone, which PET-MAD quenched and r²SCAN relaxed. They are from PBE0 with 1/ε∞ of exact exchange, in one snapshot of PET-MAD's zero-point and 300 K vibrations. The channel's edges are HSE06's at r²SCAN's lattice, with the valence edge raised as spin–orbit coupling raises r²SCAN's. The code is our DFT code, but for the channel's lattice and spin–orbit shift and the glass's ε∞, which are VASP's.", "check_against_measurements": {"summary": "This method failed its check, against internal photoemission from one group on 12 channels and photoemission from seven groups on silicon. Between channels, a change in the insulator's conduction edge over the channel's valence edge was 0.68 eV off (root mean square), where 0.5 was allowed and predicting no change gives 0.70. A change of insulator was 0.69 eV off for electrons, against 0.64, and 0.87 for holes, against 0.92. Without silica, both were about twice as far off as predicting no change. Against internal photoemission, the conduction edges of insulators other than silica lay 0.5 eV too low on silicon, on average, and 0.5 eV too high on germanium. Barriers for holes were 0.7 eV too high on average, and Al₂O₃'s and HfO₂'s on silicon 0.9 to 2.3 eV too high. Nine of the alloy channels weren't compared, SiGe among them. The channel's gap, which the barrier for electrons subtracts, is unchecked, as are the density, the permittivity and the bonds.", "properties": {}}, "caveats": ["The potential feels no long-range field, and it sets where the ions near the interface end up, and so the interface's dipole. Melting eight pairs again in r²SCAN moved their mean barriers by up to 0.7 eV, and the standard errors leave that out.", "A stack has a gap if r²SCAN gives it over 0.3 eV at its one k-point. The others are averaged in, and the mean is unsound if they are the majority.", "By our own rule, a cell is partly crystallised if its cations' strongest Bragg peak is over half a perfect crystal's. Glassy ones have 0.15 to 0.4 of it, and some lie between.", "The hybrid's gaps of these glasses can miss those of real films by about 2 eV either way. Silica's is 9.9 eV against a measured 8.9 (Afanas'ev and Stesmans, 2000)."], "this_stack": {"electron_barrier_ev": 2.113, "hole_barrier_ev": 2.759, "r2scan_gap_at_one_k_point_ev": 1.911}, "mean_of_all_stacks": {"electron_barrier_ev": 1.93, "hole_barrier_ev": 2.941, "percent_with_a_gap": 100.0}, "partly_crystallised": false, "strongest_bragg_peak_of_the_cations": 0.233, "mean_atom_of_the_channel_faces": {"bonds_to_insulator_anions": 2.188, "bonds_to_insulator_cations": 0.0, "bonds_along_the_face": 0.0, "share_with_under_four_bonds": 0.0}, "largest_force_left_ev_angstrom": 0.142, "quench_ps": 14.1, "structure_from_learned_potential": {"lattice_angstrom": [[11.771, 0.0, 0.0], [0.0, 11.771, 0.0], [0.0, 0.0, 30.707]], "sites_fractional": [["Al", 0.9845, 0.0001, 0.4774], ["In", 0.23, 0.2143, 0.4765], ["Al", 0.9934, 0.4905, 0.4844], ["In", 0.2869, 0.7799, 0.4697], ["Al", 0.4981, 0.9809, 0.4894], ["In", 0.7812, 0.282, 0.4716], ["Al", 0.5566, 0.5384, 0.4798], ["In", 0.7592, 0.7552, 0.4653], ["As", 0.1168, 0.3728, 0.4349], ["As", 0.3996, 0.1215, 0.4363], ["As", 0.1135, 0.8728, 0.4311], ["As", 0.4024, 0.6224, 0.4322], ["As", 0.6193, 0.3839, 0.4304], ["As", 0.8872, 0.1298, 0.4267], ["As", 0.6055, 0.8789, 0.43], ["As", 0.8991, 0.6177, 0.4295], ["Al", 0.0047, 0.2537, 0.3823], ["In", 0.2529, 0.0028, 0.3852], ["Al", 0.0055, 0.7497, 0.3827], ["In", 0.253, 0.5001, 0.3857], ["Al", 0.5013, 0.252, 0.3848], ["In", 0.7469, 0.0015, 0.3831], ["Al", 0.5015, 0.7506, 0.3817], ["In", 0.7548, 0.5038, 0.3815], ["As", 0.1142, 0.125, 0.3354], ["As", 0.3858, 0.375, 0.3354], ["As", 0.1142, 0.625, 0.3354], ["As", 0.3858, 0.875, 0.3354], ["As", 0.6142, 0.125, 0.3354], ["As", 0.8858, 0.375, 0.3354], ["As", 0.6142, 0.625, 0.3354], ["As", 0.8858, 0.875, 0.3354], ["Al", 0.0, 0.0, 0.2875], ["In", 0.25, 0.25, 0.2875], ["Al", 0.0, 0.5, 0.2875], ["In", 0.25, 0.75, 0.2875], ["Al", 0.5, 0.0, 0.2875], ["In", 0.75, 0.25, 0.2875], ["Al", 0.5, 0.5, 0.2875], ["In", 0.75, 0.75, 0.2875], ["As", 0.1142, 0.375, 0.2396], ["As", 0.3858, 0.125, 0.2396], ["As", 0.1142, 0.875, 0.2396], ["As", 0.3858, 0.625, 0.2396], ["As", 0.6142, 0.375, 0.2396], ["As", 0.8858, 0.125, 0.2396], ["As", 0.6142, 0.875, 0.2396], ["As", 0.8858, 0.625, 0.2396], ["Al", 0.0, 0.25, 0.1917], ["In", 0.25, 0.0, 0.1917], ["Al", 0.0, 0.75, 0.1917], ["In", 0.25, 0.5, 0.1917], ["Al", 0.5, 0.25, 0.1917], ["In", 0.75, 0.0, 0.1917], ["Al", 0.5, 0.75, 0.1917], ["In", 0.75, 0.5, 0.1917], ["As", 0.1142, 0.125, 0.1437], ["As", 0.3858, 0.375, 0.1437], ["As", 0.1142, 0.625, 0.1437], ["As", 0.3858, 0.875, 0.1437], ["As", 0.6142, 0.125, 0.1437], ["As", 0.8858, 0.375, 0.1437], ["As", 0.6142, 0.625, 0.1437], ["As", 0.8858, 0.875, 0.1437], ["Al", 0.9988, 0.005, 0.0963], ["In", 0.249, 0.2478, 0.0941], ["Al", 0.0024, 0.5038, 0.0936], ["In", 0.2538, 0.744, 0.0925], ["Al", 0.5017, 0.9971, 0.0963], ["In", 0.7476, 0.2513, 0.097], ["Al", 0.5006, 0.5014, 0.0955], ["In", 0.7489, 0.7498, 0.0924], ["As", 0.1178, 0.3764, 0.0437], ["As", 0.3918, 0.1199, 0.0482], ["As", 0.1205, 0.8891, 0.0493], ["As", 0.392, 0.6128, 0.0414], ["As", 0.6121, 0.374, 0.0495], ["As", 0.8838, 0.1313, 0.0486], ["As", 0.6063, 0.878, 0.0438], ["As", 0.8953, 0.6331, 0.0435], ["Al", 0.973, 0.2734, 0.9994], ["In", 0.2654, 0.9946, 0.9965], ["Al", 0.9938, 0.792, 0.9982], ["In", 0.2882, 0.4474, 0.9919], ["Al", 0.5135, 0.2386, 0.0002], ["In", 0.7494, 0.0097, 0.0005], ["Al", 0.4694, 0.7733, 0.9939], ["In", 0.76, 0.4886, 0.0045], ["Hf", 0.2331, 0.7381, 0.9283], ["Hf", 0.7524, 0.4467, 0.8068], ["Hf", 0.6459, 0.1409, 0.5706], ["O", 0.7602, 0.0114, 0.9327], ["Hf", 0.7782, 0.3638, 0.6794], ["O", 0.479, 0.2159, 0.8812], ["O", 0.2069, 0.0136, 0.586], ["O", 0.0871, 0.769, 0.955], ["O", 0.3425, 0.8345, 0.9706], ["O", 0.9204, 0.6967, 0.6333], ["Hf", 0.6429, 0.1265, 0.9093], ["O", 0.5224, 0.8908, 0.8251], ["Hf", 0.1256, 0.9718, 0.7506], ["O", 0.1745, 0.3833, 0.7441], ["O", 0.9894, 0.8735, 0.5816], ["O", 0.1236, 0.4591, 0.8252], ["O", 0.0524, 0.6323, 0.7037], ["Hf", 0.9936, 0.8474, 0.8183], ["O", 0.6294, 0.8982, 0.637], ["Hf", 0.6501, 0.1183, 0.7399], ["O", 0.3141, 0.3543, 0.8596], ["O", 0.4085, 0.7215, 0.7869], ["O", 0.7561, 0.4931, 0.574], ["O", 0.6114, 0.1545, 0.9732], ["O", 0.7965, 0.0585, 0.7699], ["Hf", 0.2125, 0.4873, 0.8872], ["O", 0.0286, 0.2836, 0.5688], ["O", 0.6595, 0.6045, 0.7879], ["O", 0.2744, 0.7224, 0.5345], ["Hf", 0.4955, 0.5811, 0.8164], ["O", 0.6339, 0.6634, 0.6372], ["O", 0.539, 0.4732, 0.5296], ["O", 0.6039, 0.0371, 0.5223], ["Hf", 0.3636, 0.142, 0.5874], ["Hf", 0.4932, 0.8416, 0.8876], ["O", 0.2305, 0.2188, 0.5515], ["O", 0.701, 0.8379, 0.8782], ["O", 0.5235, 0.1834, 0.7801], ["O", 0.1317, 0.2616, 0.6564], ["O", 0.9764, 0.4262, 0.7124], ["O", 0.7274, 0.4362, 0.7396], ["Hf", 0.9756, 0.5819, 0.8547], ["O", 0.2211, 0.3623, 0.9337], ["Hf", 0.1698, 0.3494, 0.6016], ["O", 0.5867, 0.4251, 0.8332], ["O", 0.3158, 0.2288, 0.793], ["O", 0.9272, 0.7466, 0.8666], ["Hf", 0.6433, 0.6098, 0.5699], ["O", 0.8106, 0.7114, 0.9389], ["O", 0.8936, 0.3972, 0.5061], ["O", 0.4686, 0.8199, 0.6981], ["O", 0.7491, 0.7691, 0.572], ["O", 0.1935, 0.1318, 0.7259], ["O", 0.7404, 0.2509, 0.5367], ["O", 0.8954, 0.8905, 0.9793], ["O", 0.7948, 0.5409, 0.6754], ["Hf", 0.0434, 0.2632, 0.717], ["O", 0.2751, 0.5797, 0.9406], ["O", 0.558, 0.3841, 0.6289], ["O", 0.7445, 0.0381, 0.6924], ["Hf", 0.6842, 0.5999, 0.7229], ["Hf", 0.8611, 0.0989, 0.6517], ["O", 0.169, 0.7514, 0.6058], ["O", 0.7705, 0.2375, 0.62], ["O", 0.5525, 0.6672, 0.8676], ["O", 0.0713, 0.5707, 0.5209], ["Hf", 0.8859, 0.1535, 0.8146], ["O", 0.4832, 0.2389, 0.5556], ["Hf", 0.2406, 0.6983, 0.8164], ["Hf", 0.6923, 0.9318, 0.8231], ["O", 0.0571, 0.6781, 0.8018], ["O", 0.9332, 0.0566, 0.5292], ["Hf", 0.7515, 0.7852, 0.6413], ["Hf", 0.8518, 0.8643, 0.9153], ["Hf", 0.17, 0.2967, 0.8141], ["O", 0.7383, 0.0775, 0.85], ["O", 0.0263, 0.2431, 0.783], ["O", 0.4276, 0.9826, 0.5845], ["O", 0.169, 0.8599, 0.8002], ["O", 0.5487, 0.7519, 0.946], ["Hf", 0.4811, 0.953, 0.6502], ["Hf", 0.9654, 0.5448, 0.6594], ["Hf", 0.4646, 0.3033, 0.8238], ["Hf", 0.1549, 0.0777, 0.659], ["O", 0.0173, 0.0249, 0.8], ["O", 0.66, 0.5162, 0.9511], ["Hf", 0.3643, 0.1425, 0.7404], ["O", 0.3938, 0.803, 0.6227], ["O", 0.1465, 0.9163, 0.6807], ["Hf", 0.0761, 0.1163, 0.5569], ["Hf", 0.6685, 0.6503, 0.9176], ["O", 0.0322, 0.468, 0.8997], ["Hf", 0.0367, 0.8197, 0.64], ["O", 0.1787, 0.1864, 0.866], ["O", 0.3782, 0.9043, 0.5082], ["O", 0.537, 0.1272, 0.6241], ["O", 0.3254, 0.8043, 0.8774], ["O", 0.7893, 0.2836, 0.8005], ["Hf", 0.3251, 0.4685, 0.7285], ["O", 0.5023, 0.0734, 0.7056], ["Hf", 0.8841, 0.3469, 0.9091], ["O", 0.4764, 0.5842, 0.595], ["Hf", 0.4613, 0.8693, 0.7609], ["O", 0.9054, 0.3972, 0.6316], ["Hf", 0.8481, 0.9128, 0.5544], ["O", 0.8857, 0.9049, 0.6618], ["O", 0.3282, 0.9748, 0.7555], ["O", 0.3297, 0.0928, 0.6534], ["O", 0.2773, 0.4638, 0.5658], ["Hf", 0.4472, 0.4129, 0.5792], ["O", 0.0996, 0.5043, 0.6147], ["O", 0.0018, 0.2054, 0.9501], ["O", 0.4049, 0.2973, 0.9679], ["O", 0.6428, 0.2569, 0.6988], ["O", 0.2257, 0.091, 0.9384], ["O", 0.8765, 0.2367, 0.6969], ["O", 0.0086, 0.0848, 0.7013], ["O", 0.1168, 0.0804, 0.4926], ["O", 0.7502, 0.7634, 0.7096], ["Hf", 0.456, 0.659, 0.6565], ["Hf", 0.0635, 0.5367, 0.7574], ["Hf", 0.4993, 0.2595, 0.6639], ["O", 0.2339, 0.5929, 0.7616], ["O", 0.8263, 0.8502, 0.7967], ["O", 0.8786, 0.3732, 0.9751], ["O", 0.9564, 0.2173, 0.8699], ["O", 0.6258, 0.9397, 0.7577], ["O", 0.0144, 0.0837, 0.618], ["Hf", 0.8279, 0.9097, 0.7309], ["O", 0.8234, 0.4872, 0.8704], ["O", 0.7409, 0.2684, 0.904], ["Hf", 0.1781, 0.6067, 0.5668], ["O", 0.5246, 0.9951, 0.9054], ["O", 0.9117, 0.5218, 0.7948], ["Hf", 0.3032, 0.8628, 0.5736], ["O", 0.524, 0.5808, 0.7101], ["O", 0.1486, 0.657, 0.875], ["Hf", 0.8512, 0.3519, 0.5724], ["O", 0.3368, 0.5753, 0.8471], ["O", 0.6451, 0.6468, 0.5022], ["O", 0.424, 0.4444, 0.7805], ["O", 0.775, 0.0321, 0.5926], ["Hf", 0.3202, 0.2347, 0.9133], ["O", 0.9904, 0.8658, 0.7442], ["O", 0.8733, 0.883, 0.4899], ["O", 0.3318, 0.55, 0.6711], ["O", 0.3845, 0.3006, 0.7094], ["O", 0.9879, 0.9592, 0.8839], ["Hf", 0.0658, 0.1073, 0.9043], ["O", 0.3439, 0.3013, 0.6186]]}, "structure_after_r2scan": {"lattice_angstrom": [[11.771, 0.0, 0.0], [0.0, 11.771, 0.0], [0.0, 0.0, 30.707]], "sites_fractional": [["Al", 0.9752, 0.9975, 0.4807], ["In", 0.2192, 0.2104, 0.4774], ["Al", 0.9852, 0.4908, 0.4855], ["In", 0.2797, 0.7789, 0.4727], ["Al", 0.4882, 0.9794, 0.4916], ["In", 0.7725, 0.2785, 0.4721], ["Al", 0.5481, 0.5382, 0.4821], ["In", 0.7554, 0.7535, 0.4679], ["As", 0.1108, 0.3721, 0.4359], ["As", 0.3934, 0.1216, 0.4378], ["As", 0.1084, 0.8724, 0.4331], ["As", 0.3975, 0.6248, 0.4336], ["As", 0.6128, 0.3842, 0.432], ["As", 0.8833, 0.128, 0.4284], ["As", 0.6021, 0.878, 0.4322], ["As", 0.8943, 0.6185, 0.4302], ["Al", 0.0015, 0.2513, 0.3828], ["In", 0.2498, 0.9998, 0.3859], ["Al", 0.0034, 0.749, 0.383], ["In", 0.2508, 0.4987, 0.3864], ["Al", 0.4986, 0.2507, 0.3852], ["In", 0.7445, 0.9991, 0.3838], ["Al", 0.5004, 0.7499, 0.3825], ["In", 0.7516, 0.5011, 0.3823], ["As", 0.1142, 0.125, 0.3354], ["As", 0.3858, 0.375, 0.3354], ["As", 0.1142, 0.625, 0.3354], ["As", 0.3858, 0.875, 0.3354], ["As", 0.6142, 0.125, 0.3354], ["As", 0.8858, 0.375, 0.3354], ["As", 0.6142, 0.625, 0.3354], ["As", 0.8858, 0.875, 0.3354], ["Al", 0.0, 0.0, 0.2875], ["In", 0.25, 0.25, 0.2875], ["Al", 0.0, 0.5, 0.2875], ["In", 0.25, 0.75, 0.2875], ["Al", 0.5, 0.0, 0.2875], ["In", 0.75, 0.25, 0.2875], ["Al", 0.5, 0.5, 0.2875], ["In", 0.75, 0.75, 0.2875], ["As", 0.1142, 0.375, 0.2396], ["As", 0.3858, 0.125, 0.2396], ["As", 0.1142, 0.875, 0.2396], ["As", 0.3858, 0.625, 0.2396], ["As", 0.6142, 0.375, 0.2396], ["As", 0.8858, 0.125, 0.2396], ["As", 0.6142, 0.875, 0.2396], ["As", 0.8858, 0.625, 0.2396], ["Al", 0.0, 0.25, 0.1917], ["In", 0.25, 0.0, 0.1917], ["Al", 0.0, 0.75, 0.1917], ["In", 0.25, 0.5, 0.1917], ["Al", 0.5, 0.25, 0.1917], ["In", 0.75, 0.0, 0.1917], ["Al", 0.5, 0.75, 0.1917], ["In", 0.75, 0.5, 0.1917], ["As", 0.1142, 0.125, 0.1437], ["As", 0.3858, 0.375, 0.1437], ["As", 0.1142, 0.625, 0.1437], ["As", 0.3858, 0.875, 0.1437], ["As", 0.6142, 0.125, 0.1437], ["As", 0.8858, 0.375, 0.1437], ["As", 0.6142, 0.625, 0.1437], ["As", 0.8858, 0.875, 0.1437], ["Al", 0.9985, 0.0049, 0.0961], ["In", 0.2472, 0.2488, 0.0941], ["Al", 0.0051, 0.5003, 0.0944], ["In", 0.2534, 0.7448, 0.0929], ["Al", 0.5016, 0.996, 0.0956], ["In", 0.7457, 0.2525, 0.0972], ["Al", 0.4993, 0.502, 0.0952], ["In", 0.7472, 0.7511, 0.0929], ["As", 0.1119, 0.3711, 0.0439], ["As", 0.3879, 0.1188, 0.0488], ["As", 0.1239, 0.8909, 0.0493], ["As", 0.3855, 0.6116, 0.0419], ["As", 0.6089, 0.3733, 0.0483], ["As", 0.8778, 0.128, 0.0503], ["As", 0.603, 0.8733, 0.0433], ["As", 0.8989, 0.6342, 0.0466], ["Al", 0.9728, 0.2571, 0.9984], ["In", 0.265, 0.997, 0.994], ["Al", 0.9896, 0.7935, 0.0014], ["In", 0.2791, 0.4462, 0.9924], ["Al", 0.5051, 0.236, 0.9997], ["In", 0.7435, 0.0094, 0.0006], ["Al", 0.4692, 0.7632, 0.9932], ["In", 0.7695, 0.4854, 0.0098], ["Hf", 0.2217, 0.7377, 0.929], ["Hf", 0.7374, 0.4599, 0.8022], ["Hf", 0.6357, 0.1394, 0.5734], ["O", 0.7534, 0.0078, 0.9325], ["Hf", 0.7414, 0.3641, 0.6737], ["O", 0.4717, 0.2112, 0.8831], ["O", 0.189, 0.0166, 0.589], ["O", 0.079, 0.7709, 0.9573], ["O", 0.3484, 0.8322, 0.9671], ["O", 0.8919, 0.6971, 0.6362], ["Hf", 0.6322, 0.1271, 0.9075], ["O", 0.5131, 0.852, 0.8265], ["Hf", 0.1152, 0.9768, 0.7559], ["O", 0.1612, 0.3889, 0.7474], ["O", 0.9683, 0.8706, 0.5918], ["O", 0.1127, 0.4594, 0.8328], ["O", 0.0328, 0.6559, 0.6995], ["Hf", 0.9812, 0.8569, 0.823], ["O", 0.6084, 0.9014, 0.6384], ["Hf", 0.6388, 0.1211, 0.744], ["O", 0.3177, 0.3617, 0.8629], ["O", 0.386, 0.722, 0.7851], ["O", 0.7399, 0.4934, 0.5756], ["O", 0.5972, 0.1461, 0.9723], ["O", 0.7958, 0.0795, 0.7677], ["Hf", 0.2167, 0.4914, 0.8867], ["O", 0.0162, 0.2893, 0.5701], ["O", 0.6417, 0.617, 0.7845], ["O", 0.259, 0.7252, 0.5378], ["Hf", 0.4846, 0.5867, 0.8139], ["O", 0.6193, 0.6705, 0.6489], ["O", 0.5206, 0.4767, 0.5318], ["O", 0.5911, 0.0346, 0.526], ["Hf", 0.3517, 0.1443, 0.5889], ["Hf", 0.4805, 0.8194, 0.8908], ["O", 0.2183, 0.2223, 0.5547], ["O", 0.702, 0.8142, 0.8817], ["O", 0.511, 0.1857, 0.7831], ["O", 0.1205, 0.267, 0.6586], ["O", 0.9749, 0.4417, 0.711], ["O", 0.7008, 0.4422, 0.7379], ["Hf", 0.9619, 0.5847, 0.8542], ["O", 0.2096, 0.3685, 0.9343], ["Hf", 0.1591, 0.353, 0.6039], ["O", 0.5764, 0.4321, 0.8319], ["O", 0.3036, 0.2334, 0.797], ["O", 0.9202, 0.7475, 0.8692], ["Hf", 0.6355, 0.617, 0.5724], ["O", 0.807, 0.7101, 0.9444], ["O", 0.8822, 0.3989, 0.5065], ["O", 0.4565, 0.8228, 0.7015], ["O", 0.7313, 0.7699, 0.5765], ["O", 0.1794, 0.1326, 0.7293], ["O", 0.7309, 0.2464, 0.5372], ["O", 0.8896, 0.8912, 0.9837], ["O", 0.7745, 0.5359, 0.6751], ["Hf", 0.0243, 0.2734, 0.7179], ["O", 0.2711, 0.5838, 0.9426], ["O", 0.5531, 0.3816, 0.6354], ["O", 0.7271, 0.0373, 0.6947], ["Hf", 0.6584, 0.606, 0.7185], ["Hf", 0.8469, 0.1028, 0.6557], ["O", 0.1502, 0.7515, 0.6099], ["O", 0.7514, 0.236, 0.6201], ["O", 0.5404, 0.6571, 0.8695], ["O", 0.0597, 0.5681, 0.5239], ["Hf", 0.8713, 0.1636, 0.8184], ["O", 0.475, 0.2431, 0.5595], ["Hf", 0.2273, 0.7026, 0.8173], ["Hf", 0.6672, 0.9273, 0.8334], ["O", 0.0466, 0.6826, 0.8028], ["O", 0.9226, 0.0538, 0.5325], ["Hf", 0.737, 0.7969, 0.6465], ["Hf", 0.8495, 0.8614, 0.9195], ["Hf", 0.1533, 0.3023, 0.8141], ["O", 0.7235, 0.0817, 0.8492], ["O", 0.009, 0.2528, 0.7841], ["O", 0.4079, 0.9827, 0.5871], ["O", 0.158, 0.8637, 0.8042], ["O", 0.5492, 0.7318, 0.9467], ["Hf", 0.4627, 0.956, 0.653], ["Hf", 0.9418, 0.5435, 0.658], ["Hf", 0.4568, 0.3078, 0.8259], ["Hf", 0.1377, 0.0805, 0.6616], ["O", 0.0134, 0.0353, 0.8053], ["O", 0.7102, 0.4976, 0.9454], ["Hf", 0.3498, 0.1455, 0.7452], ["O", 0.3702, 0.8066, 0.6273], ["O", 0.1295, 0.9215, 0.6856], ["Hf", 0.0621, 0.121, 0.5596], ["Hf", 0.6844, 0.6443, 0.9104], ["O", 0.9777, 0.4699, 0.901], ["Hf", 0.022, 0.8053, 0.6515], ["O", 0.1684, 0.2017, 0.8685], ["O", 0.3676, 0.9043, 0.5107], ["O", 0.5222, 0.1246, 0.6258], ["O", 0.3127, 0.8004, 0.8773], ["O", 0.7804, 0.2998, 0.8069], ["Hf", 0.3153, 0.4712, 0.7293], ["O", 0.4856, 0.0768, 0.7081], ["Hf", 0.8248, 0.3932, 0.9147], ["O", 0.4746, 0.5869, 0.6001], ["Hf", 0.4501, 0.8707, 0.7639], ["O", 0.8844, 0.3973, 0.631], ["Hf", 0.8397, 0.9105, 0.5587], ["O", 0.8756, 0.9052, 0.67], ["O", 0.3189, 0.9784, 0.7617], ["O", 0.3144, 0.0988, 0.6549], ["O", 0.2696, 0.4705, 0.5714], ["Hf", 0.4401, 0.4164, 0.5838], ["O", 0.0815, 0.5047, 0.6162], ["O", 0.0242, 0.1618, 0.9612], ["O", 0.3962, 0.3015, 0.9694], ["O", 0.6235, 0.2545, 0.702], ["O", 0.2391, 0.0868, 0.9354], ["O", 0.856, 0.2529, 0.6962], ["O", 0.9909, 0.0991, 0.7018], ["O", 0.1064, 0.0795, 0.4959], ["O", 0.734, 0.7692, 0.7146], ["Hf", 0.436, 0.664, 0.6596], ["Hf", 0.0511, 0.5552, 0.754], ["Hf", 0.4797, 0.2527, 0.667], ["O", 0.2182, 0.5959, 0.7615], ["O", 0.8128, 0.8715, 0.8042], ["O", 0.8737, 0.3552, 0.9774], ["O", 0.9387, 0.2041, 0.8764], ["O", 0.614, 0.9509, 0.7661], ["O", 0.998, 0.0932, 0.62], ["Hf", 0.8118, 0.9171, 0.7371], ["O", 0.7826, 0.5347, 0.8664], ["O", 0.718, 0.2723, 0.9019], ["Hf", 0.1637, 0.6087, 0.5702], ["O", 0.543, 0.9767, 0.8919], ["O", 0.904, 0.5228, 0.794], ["Hf", 0.2823, 0.8657, 0.577], ["O", 0.4916, 0.581, 0.715], ["O", 0.1372, 0.6541, 0.8775], ["Hf", 0.8389, 0.352, 0.5713], ["O", 0.3276, 0.5801, 0.8476], ["O", 0.639, 0.6449, 0.505], ["O", 0.407, 0.4473, 0.7832], ["O", 0.763, 0.0277, 0.5968], ["Hf", 0.3114, 0.2375, 0.9137], ["O", 0.9759, 0.8753, 0.7506], ["O", 0.8722, 0.8768, 0.494], ["O", 0.3121, 0.5511, 0.6706], ["O", 0.369, 0.3023, 0.7127], ["O", 0.9829, 0.9515, 0.8861], ["Hf", 0.0553, 0.1075, 0.9034], ["O", 0.3365, 0.3037, 0.6215]]}, "definitions": "The barrier for holes is the channel's valence edge less the insulator's, and that for electrons is the insulator's conduction edge less the channel's. By our own rule, the glass's valence edge passes over one filled level for every 20 anions, which in oxides usually puts it 0.2 to 0.7 eV under the highest, and with nitrogen can put it further. Its conduction edge passes over up to as many empty levels that are spread over fewer than ten atoms.", "run_times": ["r²SCAN and HSE06 on the channel's crystal in our DFT code (8 atoms): 322 s on 16 vCPUs (Intel Xeon).", "melt, quench and vibrations of the glass with PET-MAD, 6 runs (99 atoms): 858 to 1,550 s each on 4 vCPUs (AMD EPYC, Intel Xeon).", "r²SCAN relaxation of the glass in our DFT code, 6 runs (99 atoms): 121 to 575 s each on 16 vCPUs (AMD EPYC, Intel Xeon).", "levels of the glass in our DFT code, once with HSE06 and twice with dielectric-dependent PBE0, 6 runs (99 atoms): 457 to 883 s each on 16 vCPUs (AMD EPYC, Intel Xeon).", "melt and quench of the insulator on the channel with PET-MAD, 10 runs (238 atoms): 552 to 1,368 s each on 16 vCPUs (AMD EPYC, Intel Xeon).", "r²SCAN relaxation of the stack in our DFT code, 10 runs (238 atoms): 371 to 813 s each on 16 vCPUs (AMD EPYC, Intel Xeon)."]}